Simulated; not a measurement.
{"formula": "C14H28CoN2O16P4", "space_group": "P-1", "property": "orbital make-up of the electronic states", "method": {"name": "r²SCAN+rVV10, with Löwdin's projections of the states", "program": "our DFT code", "known_error": "In our tests on 61 crystals, our DFT code and VASP agreed within 0.05 eV on a centre and 1 point on a share nine times in ten, but another choice of orbitals often changes a share by 10 to 60% of itself, and typically moves a centre by 0.1 eV, or by 0.3 for an early metal's d and 0.7 for a metal's p."}, "notes": ["Our DFT code projects the states on free atoms' orbitals, made orthogonal by Löwdin's method, and our own script averages over energy, so counts and shares are approximate.", "A shell's centre is the mean energy of the middle 80% of its filled states, over all its element's atoms, and its marks are the means around their 10% and 90% points. Its count includes its share of the bonds, so a formally empty shell has one too.", "Energies are from the valence-band top, and states are counted down to −12 eV. A shell may have gaps between its marks, so its centre is a mean and needn't be a level. Weight in a distant band can pull a mark far out, and the centre too.", "The shares of the highest filled and the lowest empty state are means over any states that are degenerate with them. Those within 0.3 eV can differ, since a flatter band nearby can outweigh that state.", "The rest of the states lies in shells that aren't named, such as most elements' outer s, or in no orbital, as between the atoms. Most metals' empty p shells aren't projected on, so their neighbours' counts and shares take in part of that weight.", "The remaining notes are on the crystal's structure and ground state.", "Without a U, the gap in r²SCAN+rVV10 of a compound with moments on an open d shell can be several times too narrow.", "r²SCAN+rVV10 can choose the wrong magnetic order, or give one to a crystal that really has none."], "caution": "Some of these results are doubtful; see the notes after them.", "values": {"filled_shells": {"N 2p": {"electrons_per_atom": 3.9, "centre_eV": -8.87, "lower_mark_eV": -10.7, "upper_mark_eV": -5.6}, "H 1s": {"electrons_per_atom": 0.5, "centre_eV": -7.28, "lower_mark_eV": -10.4, "upper_mark_eV": -4.1}, "Co 3d": {"electrons_per_atom": 7.2, "centre_eV": -1.8, "lower_mark_eV": -5.2, "upper_mark_eV": 0.0}, "C 2p": {"electrons_per_atom": 2.9, "centre_eV": -5.46, "lower_mark_eV": -9.9, "upper_mark_eV": -1.9}, "P 3p": {"electrons_per_atom": 1.1, "centre_eV": -7.36, "lower_mark_eV": -10.1, "upper_mark_eV": -4.2}, "O 2p": {"electrons_per_atom": 4.9, "centre_eV": -5.2, "lower_mark_eV": -9.1, "upper_mark_eV": -3.0}}, "shares_within_0.3_eV_of_the_valence_band_top_percent": {"Co 3d": 92, "O 2p": 7, "the rest": 1}, "shares_within_0.3_eV_of_the_conduction_band_bottom_percent": {"Co 3d": 95, "O 2p": 4, "P 3p": 1, "the rest": 1}, "shares_of_the_highest_filled_state_percent": {"Co 3d": 92, "O 2p": 7, "the rest": 1}, "shares_of_the_lowest_empty_state_percent": {"Co 3d": 95, "O 2p": 3, "P 3p": 1, "the rest": 1}, "other_spins_edge_below_the_valence_band_top_eV": 1.05, "other_spins_edge_above_the_conduction_band_bottom_eV": 1.1, "top_and_bottom_have_opposite_spins": false}, "structure": {"cell": {"a": 7.397, "b": 7.347, "c": 11.54, "alpha": 96.83, "beta": 94.59, "gamma": 104.99}, "sites": [["N", "2i", 0.1916, 0.204, 0.7342], ["H", "2i", 0.0656, 0.7231, 0.6275], ["H", "2i", 0.0817, 0.5301, 0.1411], ["H", "2i", 0.1409, 0.6505, 0.3478], ["H", "2i", 0.0867, 0.0882, 0.7471], ["H", "2i", 0.1814, 0.8999, 0.3611], ["H", "2i", 0.1677, 0.3227, 0.7837], ["H", "2i", 0.2561, 0.796, 0.4796], ["H", "2i", 0.2374, 0.308, 0.289], ["H", "2i", 0.2463, 0.3557, 0.0453], ["H", "2i", 0.3172, 0.184, 0.7701], ["H", "2i", 0.3664, 0.2132, 0.0178], ["H", "2i", 0.444, 0.9039, 0.7793], ["H", "2i", 0.4938, 0.243, 0.6235], ["H", "2i", 0.5202, 0.2966, 0.4153], ["Co", "1a", 0, 0, 0], ["C", "2i", 0.0402, 0.2407, 0.5431], ["C", "2i", 0.0581, 0.2689, 0.4267], ["C", "2i", 0.1441, 0.7778, 0.4085], ["C", "2i", 0.201, 0.2307, 0.611], ["C", "2i", 0.2286, 0.2874, 0.3801], ["C", "2i", 0.3726, 0.2501, 0.5667], ["C", "2i", 0.3866, 0.2791, 0.4506], ["P", "2i", 0.2239, 0.7318, 0.861], ["P", "2i", 0.2948, 0.7868, 0.1154], ["O", "2i", 0.1055, 0.8694, 0.8626], ["O", "2i", 0.1181, 0.5242, 0.8428], ["O", "2i", 0.1375, 0.8801, 0.1195], ["O", "2i", 0.2238, 0.5712, 0.1311], ["O", "2i", 0.2429, 0.2328, 0.0011], ["O", "2i", 0.3614, 0.7791, 0.9845], ["O", "2i", 0.3711, 0.764, 0.7709], ["O", "2i", 0.4726, 0.8795, 0.1959]], "relaxed_in": "r²SCAN+rVV10", "starting_structure": "a measured one from the Crystallography Open Database"}, "ground_state": {"method": "r²SCAN+rVV10", "program": "our DFT code", "energy_above_hull_meV_per_atom": 74, "magnetic_order": "ferromagnetic", "kind_of_order_is_decided_in_this_method": false}, "notes_on_the_results": {"notes": ["What a shell has below the lowest energy that is counted, as in the 2s bands of N, O and F, is left out, so its count can be short. That limit may run through a band here, so the marks and centres of N 2p, H 1s and P 3p may depend on it.", "The remaining notes are on the crystal's structure and ground state.", "The magnetic order is undecided, since the lowest states are too close to rank with confidence. The spins lie 7.3 Å or more apart and hardly couple, so they would be paramagnetic at all but the lowest temperatures."]}, "run_times": {"this_property": ["Our DFT code, r²SCAN+rVV10 single point with density of states (65 atoms, 48 k-points, 320-point k-mesh for the density of states, spin-polarised): 13 min on 16 vCPUs (Intel Xeon)."]}}